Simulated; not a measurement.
{"formula": "Sc2AgZn16", "space_group": "R3m", "property": "plasma frequency and Fermi velocity", "method": {"name": "r²SCAN", "program": "The DFT code and BoltzTraP2 26.3.1", "known_error": "In our tests on 28 metals, its plasma frequencies missed the measured ones by 13% in the median and were mostly too high, most of all in the magnets Fe and FeSn, at 1.7 and 2.6 times the measured."}, "notes": ["BoltzTraP2 interpolated the bands from 552 irreducible k-points. The sums over the Fermi surface are at 300 K, without spin–orbit coupling. The plasma frequency is Drude's, unscreened. All electrons are taken to have one mean free path λ, which isn't calculated. Correlations that make electrons heavier are left out."], "structure": {"cell": {"a": 8.768, "c": 12.888}, "sites": [["Sc", "3a", 0, 0, 0], ["Sc", "3a", 0, 0, 0.3268], ["Ag", "3a", 0, 0, 0.5659], ["Zn", "3a", 0, 0, 0.7726], ["Zn", "9b", 0.1614, 0.8386, 0.1495], ["Zn", "9b", 0.168, 0.832, 0.4976], ["Zn", "9b", 0.1726, 0.8274, 0.8451], ["Zn", "18c", 0.0311, 0.364, 0.3307]], "relaxed_in": "r²SCAN", "starting_structure": "a calculated one from the Alexandria database"}, "values": {"plasma_frequency_eV": 3.74, "rms_fermi_velocity_1e5_m_per_s": 5.18, "resistivity_times_mean_free_path_1e-16_ohm_m2": 20.0, "lowest_plasma_frequency_eV": 3.71, "highest_plasma_frequency_eV": 3.75, "resistivity_times_mean_free_path_along_best_axis_1e-16_ohm_m2": 19.3, "resistivity_times_mean_free_path_along_worst_axis_1e-16_ohm_m2": 21.6}, "ground_state": {"method": "r²SCAN", "program": "dft", "energy_above_hull_meV_per_atom": 2, "magnetic_order": "none"}, "notes_on_the_results": {"notes": ["The plasma frequency is 3.75 eV in the ab plane and 3.71 along c, with a root mean square of 3.74. On their own k-mesh, these sums have 0.30 states per eV and atom at the Fermi level.", "The resistivity times λ is 19.3 × 10⁻¹⁶ Ω m² in the ab plane and 21.6 along c, with a harmonic mean of 20.0."]}, "run_times": {"this_property": ["r²SCAN single point with band energies, 7 runs (19 atoms, 175 k-points): from 20 s (bands at 44 k-points) to 99 s (bands at 552 k-points) on 16 vCPUs (AMD EPYC), summing to 7.0 min.", "BoltzTraP2, band interpolation and Boltzmann transport, 4 runs (19 atoms, 6 bands): from 3 s (44 irreducible k-points) to 6 s (552 irreducible k-points) on 4 vCPUs (AMD EPYC), summing to 18 s.", "Together these used 1.9 vCPU-hours."]}}